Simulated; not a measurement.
{"formula": "Mn3Sb4(N2H4)2(OH)2S8", "space_group": "P-1", "property": "Mössbauer parameters", "of": {"nucleus": "121Sb"}, "method": {"name": "r²SCAN+rVV10", "program": "dft", "known_error": "In our tests its isomer shifts missed 16 measured ones by 0.5 mm/s on average, and its quadrupole couplings missed 83 measured ones of various elements, three of them Sb's, by 10% in the median."}, "notes": ["The parameters are for atoms at rest. Velocities are for the γ ray of 37.13 keV. The coupling is eQVzz, for the ground level's tabulated quadrupole moment Q of −543 mb (Stone, IAEA, INDC(NDS)-0833, 2021). A site's number counts its element's sites in the structure's order.", "The hyperfine field rests on the calculated magnetic order, leaves out its orbital and dipolar parts, and isn't given as a value. At Sb in Pd₂MnSb it was 15% too large (Phys. Rev. C 13, OSTI 7362589).", "The isomer shift is against InSb, from the density at the nucleus by a straight line that is fitted to the measured shifts of 16 sites. In our tests that line put InSb itself at +0.47 mm/s, and not at zero. How well it ranks similar crystals hasn't been tested.", "Spin–orbit coupling is left out, which can move the gradients at and beside Sb. In our tests it moved some heavy elements' by next to nothing, and Bi's in Bi₂Se₃ by over half.", "The gradients are those of the magnetic state, whose order, uneven filling of the orbitals or slight distortion can give a site a gradient or an asymmetry that the structure's symmetry forbids.", "The remaining notes are on the crystal's structure and ground state.", "Without a U, the gap in r²SCAN+rVV10 of a compound with moments on an open d shell can be several times too narrow.", "r²SCAN+rVV10 can choose the wrong magnetic order, or give one to a crystal that really has none."], "structure": {"cell": {"a": 6.058, "b": 6.287, "c": 12.287, "alpha": 80.98, "beta": 90.21, "gamma": 82.8}, "sites": [["Mn", "1a", 0, 0, 0], ["Mn", "2i", 0.0584, 0.4711, 0.1297], ["Sb", "2i", 0.1604, 0.2267, 0.4603], ["Sb", "2i", 0.3616, 0.7349, 0.3012], ["O", "2i", 0.1343, 0.2992, 0.9957], ["N", "2i", 0.1995, 0.9309, 0.8525], ["N", "2i", 0.2423, 0.7044, 0.8408], ["H", "2i", 0.1139, 0.0085, 0.7827], ["H", "2i", 0.3142, 0.6947, 0.7661], ["H", "2i", 0.2916, 0.2787, 0.9777], ["H", "2i", 0.3476, 0.9939, 0.8523], ["H", "2i", 0.3606, 0.6325, 0.899], ["S", "2i", 0.0094, 0.3798, 0.6865], ["S", "2i", 0.2325, 0.8236, 0.5526], ["S", "2i", 0.2702, 0.1354, 0.2717], ["S", "2i", 0.3565, 0.7327, 0.1016]], "relaxed_in": "r²SCAN+rVV10", "starting_structure": "a calculated one from the Materials Cloud three-dimensional crystals database, as copied in the data set Massive Atomic Diversity"}, "values": {"sites": {"Sb1": {"isomer_shift_mm_per_s": -5.16, "quadrupole_coupling_mm_per_s": 9.97, "Vzz_1e21_V_per_m2": -22.7, "asymmetry": 0.14, "Vzz_axis": "at 34° to its shortest bond (to S)", "contact_hyperfine_field_T": null}, "Sb2": {"isomer_shift_mm_per_s": -3.71, "quadrupole_coupling_mm_per_s": 11.19, "Vzz_1e21_V_per_m2": -25.5, "asymmetry": 0.16, "Vzz_axis": "at 53° to its shortest bond (to S)", "contact_hyperfine_field_T": null}}, "mean_isomer_shift_mm_per_s": -4.43}, "ground_state": {"method": "r²SCAN+rVV10", "program": "dft", "energy_above_hull_meV_per_atom": 72, "magnetic_order": "antiferromagnetic"}, "notes_on_the_results": {"notes": ["At Sb1 the calculation gives a contact hyperfine field of size 2.5 T.", "At Sb2 the calculation gives a contact hyperfine field of size 5.9 T.", "By Löwdin's projections, Sb1's valence shell holds 1.84 s and 2.42 p electrons, of which the p orbital along the axis of Vzz holds 0.94 electrons, and the two across it 0.74 each on average; Sb2's valence shell holds 1.79 s and 2.51 p electrons, of which the p orbital along the axis of Vzz holds 1.03 electrons, and the two across it 0.74 each on average. These counts move charge from anions to cations, so they compare only between sites with like neighbours, and to about 0.03 electron. In our tests such counts followed large changes of a gradient, but not always those of about 10%. In a few test crystals an s electron was worth about −19 mm/s of shift, and a p electron +1."]}, "run_times": {"this_property": ["r²SCAN+rVV10 single point with electric field gradients (62 atoms, 48 k-points, spin-polarised): 3.4 min on 16 vCPUs (AMD EPYC).", "r²SCAN+rVV10 single point (62 atoms, 48 k-points, spin-polarised): 3.8 min on 16 vCPUs (AMD EPYC).", "Together these used 1.9 vCPU-hours."]}}